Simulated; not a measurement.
{"formula": "HfSbS", "space_group": "C2/m", "property": "optical response and colour of a metal", "method": {"name": "r²SCAN", "program": "dft", "known_error": "In our tests on 21 metals, its reflectance near 633 nm missed the measured one by 4 percentage points in the median, but by 19 to 28 in copper, TiN and AuAl₂, and in an earlier test by 38 in VN."}, "notes": ["The spectrum is that of independent particles, without local fields or spin–orbit coupling. The free electrons' damping isn't calculated, but taken as 0.1 eV. The transitions between bands are smeared by 0.1 eV, and their lifetimes, which would smooth peaks and dips, are left out.", "A reflectance is a flat surface's at normal incidence, and the colour is that of its mirror reflection in daylight. They and ε are means over polarisations. The film is free-standing and has that mean ε, and the sunlight is AM1.5G. The sphere is far smaller than the wavelength, and a value for a range is a mean over photon energy. The dip is the lowest clear local minimum from 390 to 750 nm, and its place is only rough.", "The lowest plasmon is taken as the first energy at which ε₁ rises through zero with an ε₂ under 2, or under 5 if that zero is sharp. The strongest peak of energy loss can lie far higher. Over 8 eV ε₁ often grazes zero, so the plasmon can be many eV wide, and another zero could have counted. Its energy hasn't been tested against measurement."], "structure": {"cell": {"a": 13.638, "b": 3.58, "c": 6.084, "beta": 107.87}, "sites": [["Hf", "4i", 0.1462, 0, 0.0741], ["Sb", "4i", 0.4926, 0, 0.7426], ["S", "4i", 0.2224, 0, 0.7435]], "relaxed_in": "r²SCAN", "starting_structure": "a calculated one from the Alexandria database"}, "values": {"unscreened_plasma_energy_of_free_electrons_eV": 4.27, "least_unscreened_plasma_energy_over_polarisations_eV": 1.64, "polarisation_of_plasmon_and_onset": "in the direction in which the crystal conducts best", "lowest_plasmon_eV": 18.9, "interband_onset_eV": null, "reflectance_percent": {"450 nm": 39, "550 nm": 44, "633 nm": 46, "650 nm": 45}, "permittivity_at_633_nm": {"ε1": 5.6, "ε2": 16}, "dip_in_reflectance": {"wavelength_nm": 720, "reflectance_percent": 42}, "interband_ε2": {"0.5 eV": 24, "0.75 eV": 12, "1 eV": 13, "1.25 eV": 12, "1.5 eV": 11, "2 eV": 16, "3 eV": 8.9, "5 eV": 7.9}, "colour_CIELAB": {"L*": 72, "a*": 1, "b*": 6, "C*": 6}, "sunlight_absorbed_by_an_opaque_piece_percent": 50, "daylight_through_a_10_nm_film_percent": 33, "width_of_hyperbolic_range_eV": 0.7, "absorption_of_a_small_sphere_in_water_um2_per_um3": {"400 to 700 nm": 18, "700 to 1350 nm": 8.6}, "mean_interband_ε2_from_800_to_2500_nm": 13}, "ground_state": {"method": "r²SCAN", "program": "dft", "energy_above_hull_meV_per_atom": 80, "magnetic_order": "none"}, "notes_on_the_results": {"notes": ["The free electrons' plasma energy is 4.27 eV (5.4 along c, 4.8 along b and 1.6 perpendicular to the bc plane). The plasmon is given for light polarised in the direction in which the crystal conducts best. That polarisation's ε₁ first rises through zero at 2.68 eV, but with an ε₂ of 7.0 that is too damped to count as a plasmon. The lowest zero that is sharp, or has little loss, is the plasmon at 18.90 eV.", "Up to 8 eV, the mean ε₂ of the transitions between bands has a local peak of 16 at 2.0 eV. For light polarised in the direction in which the crystal conducts best, the ε₂ of the transitions between bands is already over 1 at 0.3 eV, the lowest energy that is looked at, so no onset is given. A clear window, in which it stays under 1 just above the plasmon, is looked for only where the plasmon lies under 5 eV.", "At 633 nm, by axis, ε is −2.6 + 12i at 3° from c, 5.4 + 10i along b and 14 + 25i nearly perpendicular to the bc plane. Depending on the polarisation, the reflectance runs from 36 to 53%, a contrast of 17 points.", "Between 0.5 and 5 eV, a small sphere of it in water absorbs with its most prominent peak at 1.49 eV, where its cross-section for each volume is 13 μm² per μm³ and ε is −2.1 + 6.1i for the polarisation that absorbs most. By 5 eV that cross-section has risen further, to 49. The sphere's plasmon needs ε₁ near −3.5 and a small ε₂.", "From 0.55 eV to 1.25 eV the crystal is hyperbolic: ε₁ is negative for one polarisation and positive for another, and in both larger in size than ε₂. The loss matters least at 0.76 eV, where ε is −39 + 20i along b and 17 + 8.9i perpendicular to the bc plane. Its lower end is set by the positive ε₁, and just beyond it ε is 10 + 11i perpendicular to the bc plane. Its upper end is set by the negative ε₁, and just beyond it ε is −7.8 + 8.0i along b."]}, "run_times": {"this_property": ["r²SCAN single point with independent-particle optics (6 atoms, 432 k-points, 98 bands, k·p interpolation between the k-points): 3.1 min on 4 vCPUs (Intel Xeon)."]}}